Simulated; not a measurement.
{"series": "Defects on O's site in ZnO, at a charge of −1, as scatterers of heat", "what_changes": "the guest", "about": "These values are gathered from the members' own records, and the series may have further members that aren't given here. A pair of members is compared in the methods that have both. The methods disagree on it if two put it in opposite orders, each by more than any stated margin, and it's otherwise too close to tell if one is within that margin. Signs are counted likewise. A percentage is null where the mean size is within the margin. Agreement between methods doesn't show that they're right.", "quantities": [{"quantity": "the thermal resistivity that 1e20 defects per cm³ add at 300 K, in m K/kW", "methods_and_checks": ["Each value is from VASP's force constants in that method, our T-matrix for one defect, and phono3py's Boltzmann equation, with our own sum over the three lowest branches. HSE06 and PBEsol take part of their force constants from r²SCAN, so the three aren't independent. Scattering by free carriers is left out, and for dopants that give them the measured added resistivity is typically four times r²SCAN's. For other impurities r²SCAN's is typically off by a factor of 1.6, either way. Both missed our pass mark of 1.5. Defects nearly always lower the conductivity, so the tally of signs says little here."], "members": [{"member": "N", "r²SCAN": 1.4, "HSE06": 1.22, "PBEsol": 1.36}, {"member": "P", "r²SCAN": 9.82, "HSE06": 9.07, "PBEsol": 11.0}, {"member": "As", "r²SCAN": 16.6, "HSE06": 15.3, "PBEsol": 18.3}], "agreement": {"all methods": {"on_each_member's_sign": {"agree": 3, "disagree": 0}, "on_each_pair's_order": {"agree": 3, "disagree": 0}}, "HSE06 against r²SCAN": {"on_each_member's_sign": {"agree": 3, "disagree": 0}, "on_each_pair's_order": {"agree": 3, "disagree": 0}, "mean_difference": -0.743, "mean_absolute_difference_as_percent_of_the_mean_size": 8.0, "mean_absolute_difference_in_changes_between_members_as_percent_of_their_mean_size": 7.4}, "PBEsol against r²SCAN": {"on_each_member's_sign": {"agree": 3, "disagree": 0}, "on_each_pair's_order": {"agree": 3, "disagree": 0}, "mean_difference": 0.947, "mean_absolute_difference_as_percent_of_the_mean_size": 10.5, "mean_absolute_difference_in_changes_between_members_as_percent_of_their_mean_size": 11.4}}}, {"quantity": "the fall in the conductivity, as a mean over directions, at 300 K with 1e20 defects per cm³, in per cent", "methods_and_checks": ["Each value is from VASP's force constants in that method, our T-matrix for one defect, and phono3py's Boltzmann equation, with our own sum over the three lowest branches. HSE06 and PBEsol take part of their force constants from r²SCAN, so the three aren't independent. Scattering by free carriers is left out, and for dopants that give them the measured added resistivity is typically four times r²SCAN's. For other impurities r²SCAN's is typically off by a factor of 1.6, either way. Both missed our pass mark of 1.5. Defects nearly always lower the conductivity, so the tally of signs says little here."], "members": [{"member": "N", "r²SCAN": 6.0, "HSE06": 5.9, "PBEsol": 5.6}, {"member": "P", "r²SCAN": 30.9, "HSE06": 31.9, "PBEsol": 32.5}, {"member": "As", "r²SCAN": 43.1, "HSE06": 44.1, "PBEsol": 44.5}], "agreement": {"margin": 1.0, "all methods": {"on_each_member's_sign": {"agree": 3, "disagree": 0}, "on_each_pair's_order": {"agree": 3, "disagree": 0}}, "HSE06 against r²SCAN": {"on_each_member's_sign": {"agree": 3, "disagree": 0}, "on_each_pair's_order": {"agree": 3, "disagree": 0}, "mean_difference": 0.633, "mean_absolute_difference_as_percent_of_the_mean_size": 2.6, "mean_absolute_difference_in_changes_between_members_as_percent_of_their_mean_size": 3.0}, "PBEsol against r²SCAN": {"on_each_member's_sign": {"agree": 3, "disagree": 0}, "on_each_pair's_order": {"agree": 3, "disagree": 0}, "mean_difference": 0.867, "mean_absolute_difference_as_percent_of_the_mean_size": 4.3, "mean_absolute_difference_in_changes_between_members_as_percent_of_their_mean_size": 5.4}}}, {"quantity": "the guest's mean stiffness against being moved alone, as a change in per cent from that of the atom that it replaces", "methods_and_checks": ["Each value is from VASP's force constants in that method, our T-matrix for one defect, and phono3py's Boltzmann equation, with our own sum over the three lowest branches. HSE06 and PBEsol take part of their force constants from r²SCAN, so the three aren't independent. Scattering by free carriers is left out, and for dopants that give them the measured added resistivity is typically four times r²SCAN's. For other impurities r²SCAN's is typically off by a factor of 1.6, either way. Both missed our pass mark of 1.5."], "members": [{"member": "N", "r²SCAN": 45.0, "HSE06": 46.0, "PBEsol": 45.0}, {"member": "P", "r²SCAN": 26.0, "HSE06": 25.0, "PBEsol": 25.0}, {"member": "As", "r²SCAN": 20.0, "HSE06": 20.0, "PBEsol": 17.0}], "agreement": {"margin": 2.0, "all methods": {"on_each_member's_sign": {"agree": 3, "disagree": 0}, "on_each_pair's_order": {"agree": 3, "disagree": 0}}, "HSE06 against r²SCAN": {"on_each_member's_sign": {"agree": 3, "disagree": 0}, "on_each_pair's_order": {"agree": 3, "disagree": 0}, "mean_difference": 0.0, "mean_absolute_difference_as_percent_of_the_mean_size": 2.2, "mean_absolute_difference_in_changes_between_members_as_percent_of_their_mean_size": 8.0}, "PBEsol against r²SCAN": {"on_each_member's_sign": {"agree": 3, "disagree": 0}, "on_each_pair's_order": {"agree": 3, "disagree": 0}, "mean_difference": -1.33, "mean_absolute_difference_as_percent_of_the_mean_size": 4.4, "mean_absolute_difference_in_changes_between_members_as_percent_of_their_mean_size": 12.0}}}]}